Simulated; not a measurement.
{"material": "amorphous As₁₅Ge₈S₆₈Te₉", "family": "infrared chalcogenide glasses", "design": {"base": "S", "second": "As", "second_percent": 15, "third": "Ge", "third_percent": 8, "fourth": "Te", "fourth_percent": 9}, "nominal_atomic_percent": {"As": 15.0, "Ge": 8.0, "S": 68.0, "Te": 9.0}, "method": "One cell of this glass, which learned potentials quenched from the melt and DFT then relaxed. One cell's values scatter about the glass's. The melts were cooled under a load, which was chosen to bring six trial glasses near their measured densities. So fast a quench leaves more disorder than a real glass has, and the composition may really crystallise or unmix. VASP then calculated the cells in r²SCAN+rVV10 at one k-point, without spin. A cell counts as relaxed if no force is over 0.15 eV/Å. A learned potential proposes how the ions follow a strain or a field, and directions in which it slides are pinned. That can leave one cell's modulus a fifth too high. The moduli are Voigt's averages, an upper bound. Neighbours are counted within 0.4 Å of the sum of their covalent radii but not across four-membered rings, and their means are over the atoms. The mean bond length averages each kind of bond's median. The formation energy is from the elements' crystals and molecules, whose runs had their own cutoff and k-meshes, with no correction. The electrons' responses are plain r²SCAN's. The spectrum is of independent electrons on a finer mesh, with the empty bands raised by HSE06's shift. Tauc's line is fitted where α is 100,000 to 400,000 per cm. The index is at 1550 nm, from that spectrum alone. The index leaves out the defects' absorption, below the Tauc gap or under 0.25 eV in r²SCAN. A nearly gapless cell's index can be a fifth from the others'.", "check_against_measurements": {"summary": "Against measurements on chalcogenide films and glasses, this method's mean error, and its root-mean-square error in a change, were: density 3% low and 4% (32 cases, and 1 with no value); Young's modulus 14% low and 20% (32 cases); index 7% high and 11% (18 cases); dielectric constant κ 4% high and 24% (8 cases, and 2 with no value); Tauc gap 22% low and 29% (27 cases). Over amorphous materials of all sorts, they were 1% high and 2% for 50 bond lengths, and 1% high and 13% for 53 coordination numbers. Between like materials the Tauc gap did no better than predicting no change. There were too few cases to judge dielectric constant κ. No formation energy or thermal conductivity was compared.", "properties": {"density": {"bar": "met", "least_change_taken_as_resolved": "10%"}, "Young's modulus": {"bar": "missed, with an error in a change of 20%, against a bar of 13% and 44% for predicting no change", "least_change_taken_as_resolved": "22%"}, "refractive index": {"bar": "missed, with an error in a change of 11%, against a bar of 3.5% and 22% for predicting no change", "least_change_taken_as_resolved": "13%"}, "mean bond length": {"bar": "missed, with an error in a change of 2.7% among films, against a bar of 2% and 22% for predicting no change", "least_change_taken_as_resolved": "4%"}, "mean coordination number": {"bar": "missed, with an error in a change of 13% (15% among films), against a bar of 10% and 69% for predicting no change", "least_change_taken_as_resolved": "17%"}}, "failed": {"Tauc gap, between like materials": "an error in a change of 29%, against a bar of 9% and 24% for predicting no change"}}, "atoms_in_the_cell": {"As": 16, "Ge": 8, "S": 70, "Te": 9}, "density_g_per_cm3": 3.037, "mean_coordination": 2.33, "mean_bond_length_angstrom": 2.269, "formation_energy_ev_per_atom": -0.048, "failures": ["It gave no elastic constants. The learned potential, which proposes the ions' moves, kept sliding into other minima."], "structure_from_the_learned_potential": {"cubic_cell_side_angstrom": 14.053, "positions_angstrom": {"As": [[1.445, 2.961, 12.036], [9.771, 8.154, 3.068], [9.246, 12.436, 1.096], [6.317, 0.547, 6.049], [9.425, 2.522, 13.541], [9.291, 9.225, 7.825], [3.247, 8.34, 4.503], [1.568, 3.839, 8.738], [10.456, 1.136, 3.041], [13.014, 3.615, 6.528], [11.742, 11.471, 13.288], [9.073, 12.321, 6.126], [4.519, 5.249, 9.719], [13.217, 9.384, 1.305], [4.887, 12.588, 10.23], [1.492, 6.266, 13.065]], "Ge": [[10.145, 3.325, 10.629], [4.739, 2.809, 4.071], [8.691, 2.791, 7.317], [9.851, 5.883, 8.137], [13.318, 1.971, 3.681], [6.488, 8.364, 3.512], [1.938, 1.551, 5.678], [1.918, 12.206, 5.756]], "S": [[10.242, 10.439, 0.719], [1.094, 9.03, 6.826], [5.422, 0.693, 3.95], [12.827, 9.714, 3.532], [3.331, 3.265, 5.789], [3.913, 6.307, 3.747], [2.306, 5.572, 10.002], [0.044, 3.083, 10.262], [0.442, 4.284, 13.561], [13.41, 11.577, 0.831], [6.544, 4.09, 4.529], [9.827, 1.829, 8.966], [9.983, 4.316, 0.839], [6.189, 4.852, 6.378], [10.597, 13.405, 13.574], [2.092, 10.724, 7.436], [11.568, 2.647, 12.101], [9.635, 10.143, 11.359], [12.323, 1.657, 1.745], [5.287, 8.993, 5.267], [2.985, 13.911, 6.699], [4.527, 8.554, 10.115], [9.699, 4.515, 6.37], [4.861, 1.286, 13.787], [5.023, 7.157, 2.244], [7.387, 7.953, 7.655], [10.752, 7.48, 13.188], [0.199, 1.748, 7.047], [13.799, 8.987, 11.944], [1.805, 11.645, 2.459], [7.382, 9.949, 2.321], [13.735, 4.041, 4.395], [7.915, 6.569, 9.062], [12.756, 11.581, 6.521], [3.487, 1.594, 1.231], [2.915, 12.467, 0.947], [6.801, 12.386, 5.842], [7.646, 2.206, 1.241], [8.181, 5.297, 0.914], [6.458, 12.538, 11.9], [2.542, 8.907, 10.226], [9.124, 10.066, 5.753], [3.957, 1.993, 10.337], [11.696, 1.119, 4.97], [9.983, 8.135, 11.39], [8.282, 3.522, 11.86], [5.356, 0.716, 9.507], [12.695, 12.962, 8.107], [0.686, 1.051, 13.069], [3.131, 12.817, 11.584], [10.844, 7.617, 7.23], [2.534, 7.607, 6.547], [1.41, 8.767, 1.471], [5.018, 6.891, 11.232], [11.241, 6.414, 3.072], [1.268, 0.951, 3.633], [6.556, 3.39, 7.795], [11.096, 5.169, 9.813], [4.922, 3.549, 11.246], [8.184, 7.022, 4.137], [3.842, 3.427, 2.1], [13.634, 6.907, 11.988], [8.488, 1.26, 5.699], [13.829, 12.587, 5.141], [6.602, 0.599, 0.598], [4.881, 9.653, 13.667], [0.183, 5.204, 7.553], [10.398, 12.913, 3.009], [1.143, 6.731, 1.238], [3.152, 11.527, 4.026]], "Te": [[13.102, 7.471, 4.26], [8.723, 7.658, 0.528], [1.219, 12.617, 10.001], [2.036, 9.434, 12.621], [6.93, 10.22, 12.288], [13.323, 13.924, 11.553], [5.111, 11.257, 1.374], [8.704, 12.367, 8.738], [11.254, 11.591, 9.615]]}}, "structure_relaxed_by_dft": {"cubic_cell_side_angstrom": 14.141, "positions_angstrom": {"As": [[1.314, 2.946, 12.495], [9.803, 8.17, 2.922], [9.393, 12.607, 1.237], [6.332, 0.508, 6.238], [9.112, 2.841, 13.203], [9.218, 9.168, 7.837], [3.265, 8.354, 4.181], [1.848, 3.853, 9.108], [10.588, 1.141, 3.209], [13.355, 3.73, 6.808], [11.789, 11.828, 13.303], [9.059, 12.324, 6.333], [4.846, 5.348, 10.064], [13.186, 9.638, 1.112], [4.56, 13.136, 9.946], [1.242, 6.101, 13.454]], "Ge": [[10.128, 3.612, 10.497], [4.725, 2.632, 4.118], [8.58, 2.936, 7.279], [10.047, 5.892, 8.061], [13.418, 2.076, 3.923], [6.563, 8.585, 3.464], [1.992, 1.462, 5.87], [1.89, 12.16, 5.76]], "S": [[10.278, 10.649, 0.594], [1.064, 8.964, 6.527], [5.402, 0.507, 4.14], [12.629, 9.871, 3.358], [3.409, 3.175, 5.871], [4.069, 6.44, 3.255], [2.623, 5.531, 10.425], [0.208, 3.128, 10.548], [14.135, 4.246, 13.828], [13.518, 11.823, 0.692], [6.517, 3.991, 4.317], [9.392, 1.998, 9.13], [9.877, 4.098, 0.853], [6.167, 4.944, 6.084], [10.652, 13.727, 13.809], [2.137, 10.554, 7.314], [11.122, 2.496, 12.134], [9.624, 9.6, 11.239], [12.448, 1.815, 1.965], [5.237, 9.025, 5.18], [2.987, 13.808, 6.782], [5.462, 8.53, 10.858], [9.756, 4.537, 6.297], [4.74, 0.843, 14.001], [5.23, 7.515, 1.937], [7.47, 7.716, 7.563], [10.871, 7.336, 13.411], [0.312, 1.767, 7.299], [0.196, 8.914, 11.735], [1.784, 11.994, 2.442], [7.487, 10.317, 2.444], [13.999, 4.121, 4.636], [8.129, 6.518, 9.091], [12.872, 11.471, 6.665], [3.468, 1.142, 1.423], [2.874, 12.079, 0.759], [6.784, 12.428, 6.114], [7.53, 1.362, 1.688], [8.185, 5.158, 1.12], [6.213, 13.719, 11.382], [3.608, 9.215, 10.339], [9.148, 10.13, 5.792], [3.842, 2.199, 10.904], [11.774, 1.219, 5.171], [10.276, 7.703, 11.473], [8.554, 4.552, 11.78], [4.261, 1.166, 9.189], [12.746, 12.776, 8.283], [0.468, 0.896, 13.204], [2.999, 12.946, 11.542], [10.941, 7.711, 7.228], [2.412, 7.481, 6.1], [1.164, 8.816, 1.429], [5.301, 6.727, 11.806], [11.265, 6.468, 3.062], [1.207, 0.905, 3.856], [6.44, 3.577, 7.6], [11.5, 5.046, 9.535], [5.371, 3.45, 11.333], [8.183, 7.175, 4.107], [3.759, 3.062, 2.13], [13.843, 6.88, 11.962], [8.473, 1.237, 5.82], [13.862, 12.56, 5.269], [6.602, 0.096, 0.527], [5.467, 10.587, 13.508], [0.537, 5.25, 7.839], [10.665, 13.011, 3.111], [0.532, 6.858, 1.354], [3.183, 11.679, 3.951]], "Te": [[13.068, 7.716, 4.207], [8.743, 7.497, 0.439], [1.056, 12.497, 10.055], [2.39, 9.439, 12.487], [7.106, 11.579, 12.028], [13.302, 14.016, 11.516], [5.287, 11.437, 1.637], [9.002, 12.353, 9.027], [11.385, 11.162, 9.786]]}}, "run_times": ["melt and quench on a learned NEP in LAMMPS, and an anneal on PET-MAD-S 1.6, 6 runs (97 to 103 atoms): 1,048 to 1,669 s each on 4 vCPUs (AMD EPYC).", "r²SCAN+rVV10 relaxation in VASP, 6 runs (97 to 103 atoms): 543 to 2,961 s each on 16 vCPUs (AMD EPYC).", "r²SCAN response to a field in VASP, 3 runs (97 to 103 atoms): 1,596 to 4,800 s each on 16 vCPUs (AMD EPYC).", "r²SCAN+rVV10 force constants in VASP, 3 runs (97 to 103 atoms): 528 to 673 s each on 16 vCPUs (AMD EPYC, Intel Xeon).", "r²SCAN+rVV10 elastic constants in VASP, 5 runs (97 to 103 atoms): 878 to 2,196 s each on 16 vCPUs (AMD EPYC, Intel Xeon).", "HSE06 levels in VASP, 4 runs (97 to 103 atoms): 122 to 220 s each on 16 vCPUs (AMD EPYC, Intel Xeon).", "r²SCAN optical spectrum in VASP, 4 runs (97 to 103 atoms): 417 to 1,040 s each on 16 vCPUs (AMD EPYC, Intel Xeon).", "r²SCAN response to a field in VASP, with no result: 119 s on 16 vCPUs (AMD EPYC).", "r²SCAN+rVV10 elastic constants in VASP, with no result: 404 s on 16 vCPUs (AMD EPYC)."]}